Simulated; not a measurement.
{"formula": "NdAg2Ge2", "space_group": "I4/mmm", "property": "surface energy and work function", "of": {"face": "(1 0 1)", "terminations": ["Ag, with Ge at 0.56 Å beneath it as cut", "Nd, with Ag at 1.00 Å beneath it as cut"]}, "method": {"name": "r²SCAN on a slab", "program": "our DFT code", "known_error": "In our r²SCAN tests, work functions were 0.2 eV too low on average and up to 0.7 (37 faces of 16 crystals), and five elements' mean surface energies within 21% of measurement; compounds' are untested."}, "notes": ["The surface stress is rough: in our test on one face of a metal, it went from 0.8 to 1.9 N/m with the mesh and the thickness.", "The cut breaks 15.8 Nd–Ag (3.50 Å), 15.8 Nd–Ge (3.26 Å), 7.9 Ag–Ag (3.03 Å) and 7.9 Ag–Ge (2.64 Å) bonds per nm², for the two new faces together.", "The slab's two sides differ, so its energy and stress are their means, and any pair of numbers is in the order of the terminations.", "The slab is bare and stoichiometric. A learned potential (PET-OMat) chose its cut and starting positions, from which r²SCAN relaxed it, with its middle held. A reconstruction may have been missed, and no other thickness was tried.", "The remaining notes are on the crystal's structure and ground state.", "Nd is calculated as trivalent, with its 4f electrons held in the core, so their moment and levels are left out. Its PAW file is pslibrary's, regenerated with an added f projector that was set by agreement with VASP."], "structure": {"cell": {"a": 4.285, "c": 11.049}, "sites": [["Nd", "2a", 0, 0, 0], ["Ag", "4d", 0, 0.5, 0.25], ["Ge", "4e", 0, 0, 0.39]], "relaxed_in": "r²SCAN", "starting_structure": "a calculated one from the Materials Project", "slab": {"atoms": 20, "thickness_A": 16.0, "surface_cell": {"a": 4.29, "b": 6.3, "gamma": 109.9}}}, "values": {"mean_surface_energy_J_per_m2": 1.23, "work_function_eV": [4.56, 2.36], "mean_tensile_surface_stress_averaged_over_directions_N_per_m": 0.5, "outer_atoms_move_out_from_slab_middle_A": [{"Ag": -0.3}, {"Nd": -0.38}]}, "ground_state": {"method": "r²SCAN", "program": "our DFT code", "energy_above_hull_meV_per_atom": 0, "magnetic_order_without_4f_moments": "none"}, "notes_on_the_results": {"notes": ["Another cut of this face gives 1.16 J/m²."]}, "run_times": {"this_property": ["The learned potential PET-OMat, first guess at the structure, which DFT may not use (5 atoms): 9 s on 4 vCPUs (AMD EPYC).", "The learned potential PET-OMat, screening and relaxations of candidate slabs, 3 runs (at most 112 atoms): from 25 s (1 face) to 1.8 min (12 faces) on 16 vCPUs (AMD EPYC), summing to 2.7 min.", "Our DFT code, r²SCAN relaxation in a fixed cell, 4 runs (cell with vacuum): from 44 s (30 atoms, 36 k-points, 5 steps) to 2.2 min (30 atoms, 45 k-points, 7 steps) on 16 vCPUs (Intel Xeon), summing to 5.6 min.", "Our DFT code, r²SCAN single point, 6 runs: from 23 s (10 atoms, 972 k-points) to 2.2 min (40 atoms, 63 k-points, cell with vacuum) on 16 vCPUs, summing to 6.1 min.", "Our DFT code, r²SCAN single point, 2 runs (5 atoms): 96 s (2,873 k-points) and 2.3 min (2,184 k-points) on 4 vCPUs (Intel Xeon).", "Together these used 4.1 vCPU-hours.", "These runs were for 4 cuts of its faces together."]}}